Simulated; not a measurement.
{"formula": "Sr2InNbO6", "space_group": "P2_1/c", "property": "relaxed structure and ground state", "method": {"name": "r²SCAN", "program": "dft", "in_general": "The crystal is relaxed with density functional theory in a plane-wave PAW code, using r²SCAN, a meta-GGA functional, with spin. DFT starts from a learned potential's guess (PET-MAD or PET-OMat) where that lies near the starting structure, and from the starting structure too where the guess goes far. A few collinear magnetic orders are tried wherever a moment survives, and the relaxation keeps the starting symmetry unless such an order lowers it. All this is at 0 K, for perfectly ordered crystals, without zero-point energy, spin–orbit coupling, a Hubbard U or long-range dispersion forces."}, "structure": {"cell": {"a": 5.734, "b": 5.769, "c": 9.947, "beta": 125.29}, "sites": [["Sr", "4e", 0.2435, 0.0303, 0.7496], ["In", "2a", 0, 0, 0], ["Nb", "2d", 0.5, 0, 0.5], ["O", "4e", 0.1909, 0.206, 0.4646], ["O", "4e", 0.2579, 0.7257, 0.4623], ["O", "4e", 0.33, 0.0162, 0.2605]], "relaxed_in": "r²SCAN", "starting_structure": "a measured one from the Crystallography Open Database", "before_relaxation": {"space_group": "P2_1/c", "cell": {"a": 5.735, "b": 5.742, "c": 9.933, "beta": 125.26}, "sites": [["Sr", "4e", 0.2468, 0.0214, 0.7514], ["In", "2a", 0, 0, 0], ["Nb", "2d", 0.5, 0, 0.5], ["O", "4e", 0.1906, 0.2121, 0.4663], ["O", "4e", 0.2542, 0.7243, 0.4663], ["O", "4e", 0.328, 0.0134, 0.2606]]}}, "values": {"volume_Å3_per_atom": 13.43, "density_g_per_cm3": 5.92, "formation_energy_eV_per_atom": -2.899, "cohesive_energy_eV_per_atom": 5.85, "band_gap_eV": 4.22, "least_direct_gap_eV": 4.37, "magnetic_order": "none"}, "measured": ["Measured at an unlisted temperature: a = 5.735 Å, b = 5.742 Å, c = 9.933 Å and β = 125.26° (Journal of Solid State Chemistry 179, 551, 2006; COD 1528928). The relaxed volume is 0.6% larger. In the measured cell, the relaxed fractional coordinates put every atom within 0.06 Å of its measured place."], "notes_on_the_results": {"notes": ["Relaxed Sr₂InNbO₆: space group P2_1/c, 20 atoms in the primitive cell, 13.43 Å³ per atom, 5.92 g/cm³", "Neighbours: Sr has 10 O at 2.52 to 3.24 Å [2 more O at 3.38 to 3.40 Å]. In has 6 O (2 at 2.15 and 4 at 2.16 Å) [InO₆ octahedron]. Nb has 6 O at 1.99 Å [NbO₆ octahedron]. O1 has 1 Nb at 1.99 Å, 1 In at 2.16 Å (Nb–O–In 158°) and 3 Sr (1 at 2.54, 1 at 2.78 and 1 at 2.86 Å). O2 has 1 Nb at 1.99 Å, 1 In at 2.16 Å (Nb–O–In 157°) and 3 Sr (1 at 2.54, 1 at 2.77 and 1 at 2.86 Å). O3 has 1 Nb at 1.99 Å, 1 In at 2.15 Å (Nb–O–In 157°) and 4 Sr (2 at 2.52 to 2.65 and 2 at 3.18 to 3.24 Å). The shortest Sr–In distance is 3.38 Å and Sr–Nb 3.39 Å.", "Formation energy: −2.899 eV per atom, from fcc Sr (space group Fm-3m, ferromagnetic in r²SCAN, unlike the real metal; the moments lower it by about 8 meV per atom), tetragonal In (space group I4/mmm), bcc Nb (space group Im-3m) and O₂ molecules.", "Magnetism: no moments survive from a start with parallel spins.", "Band gap (r²SCAN): 4.22 eV, indirect, from a point near k = (0.29, 0.27, −0.33) to Γ. The least direct gap is 4.37 eV, at Γ. Here k is in the reciprocal axes of the conventional cell."]}, "run_times": {"this_calculation": ["r²SCAN single point (20 atoms, 36 k-points, spin-polarised): 13 s on 4 vCPUs (AMD EPYC).", "r²SCAN single point (20 atoms, 150 k-points): 30 s on 16 vCPUs (Intel Xeon).", "r²SCAN relaxation (20 atoms, 36 k-points, 4 steps): 9 s on 16 vCPUs (Intel Xeon).", "r²SCAN single point with band energies, 2 runs (20 atoms, 36 k-points): 14 s (bands at 97 k-points) and 16 s (bands at 45 k-points) on 16 vCPUs (Intel Xeon).", "r²SCAN single point with band energies (20 atoms, 36 k-points, bands at 15 k-points): 10 s on 4 vCPUs (AMD EPYC).", "Together these used 20 vCPU-minutes."]}}